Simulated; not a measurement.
{"material": "Pt(001) on Sb₂O₃(100) (valentinite structure)", "family": "metal films on oxides and halides", "design": {"metal": "Pt(001)", "substrate": "Sb2O3(100)"}, "interface": "Pt(001) on Sb₂O₃(100) (valentinite structure)", "metal_structure": "fcc", "model": "A clean film on a clean face, at 0 K. It is strained to a common cell with at least six of its atoms to a layer, and never to a smaller one or a multiple of that, even where the two lattices match, so it usually meets the face at many different sites. The work of adhesion is the work to part them, or twice the metal's surface energy if that is less. The contact angle follows from it by the Young–Dupré equation.", "method": "r²SCAN+rVV10 with PAW at 450 eV, in the DFT code. The learned potential PET-MAD searched for the face's reconstruction and the film's placing, and DFT relaxed the lowest that it found, with the ceramic's lower half held and the film's outer layers rigid. There is no dipole correction. Each material's crystal and surface energy, and an insulator's band edges, were calculated once beforehand, and aren't among this design's timed runs.", "check_against_measurements": {"summary": "The work of adhesion was compared with published wetting, mostly read at second hand (Harding 1970, Ogino 1973, Li 1992, Gladkikh 2015, and others). Nearly all is of liquid drops, whose works were divided by 0.78, the median ratio of the liquids' measured tensions to the calculated surface energies. On 46 pairs, changes were 0.73 J/m² off, against 0.84 for predicting none, but changes of substrate alone were no better than predicting none, and Fe, Co and Ni on silica came out about 1 J/m² too low. So the least change is supported only for a change of metal. A single contact angle, fitted to all pairs, does better, at 0.60. Pairs that reacted in the laboratory were left out, though some are allowed here, such as Ti on MgO. The angle was not scored, and the height and the barrier are unchecked. Three pairs that were found later, on Y₂O₃ and BaTiO₃, were missed by 0.4 to 0.6 J/m², and leave those figures nearly as they are. Only 16 of the listed crystals were compared, so the rest are unchecked, as are films of Sb, Bi and compounds.", "properties": {"work of adhesion": {"bar": "missed, with an error in a change of 0.73 J/m² where at most 0.45 was allowed, and 73% of signs right where 80% were needed", "least_change_taken_as_resolved": "0.8 J/m²"}}, "failed": {"a work of adhesion's change between two substrates": "an error in a change of 0.68 J/m², against a bar of 0.45 and 0.60 for predicting no change"}}, "work_of_adhesion_J_per_m2": 1.1, "work_to_part_J_per_m2": 1.1, "work_to_part_before_sides_relax_J_per_m2": 1.4, "work_to_part_by_PET_MAD_J_per_m2": 0.58, "given_back_as_sides_relax_J_per_m2": {"film": 0.09, "ceramic": 0.22}, "contact_angle_degrees": 124, "metal_surface_energy_J_per_m2": 2.5, "ceramic_surface_energy_mean_of_both_faces_J_per_m2": 0.27, "first_layer_above_highest_ceramic_atom_angstrom": 2.0, "first_layer_to_nearest_ceramic_atom": {"Pt–Sb": {"least_angstrom": 2.51, "mean_angstrom": 3.36, "film_atoms": 18, "film_atoms_near_the_least": 8, "near_means_within_angstrom": 0.35}, "Pt–O": {"least_angstrom": 2.16, "mean_angstrom": 3.46, "film_atoms": 18, "film_atoms_near_the_least": 2, "near_means_within_angstrom": 0.35}}, "in_the_top_angstrom_of_a_cell_of_the_bare_face": "2 Sb and 4 O", "area_angstrom2": 133.3, "film_principal_strains": [-0.01, -0.0292], "angle_as_laid_between_film_shortest_in_plane_bond_and_face_shortest_repeat_degrees": 0.0, "k_mesh": [5, 1, 1], "electron_barrier_with_HSE06_edges_eV": 1.81, "ceramic_HSE06_gap_on_its_mesh_eV": 2.91, "barrier_range_over_the_middle_atoms_eV": 0.75, "barrier_definition": "The bulk's HSE06 conduction edge, lined up on the electrostatic potential at the slab's middle atoms, less the slab's r²SCAN+rVV10 Fermi level. The range is the span of those atoms' line-ups. That span is between single sites of a thin, relaxed slab, and isn't the mean's error. In 173 test designs the innermost atoms alone moved the mean by at most about 0.25 eV.", "bulk_HSE06_and_r2SCAN_edges_seconds_on_16_CPUs": 100, "crystals": ["Sb₂O₃ is indexed in Pccn, with a = 4.893 Å, b = 12.367 Å, c = 5.390 Å, as DFT relaxed it. It started from the Crystallography Open Database's entry 9007587, which PET-MAD relaxed first."], "structure_relaxed_by_PET_MAD": {"cell_angstrom": [[0.0, 5.39, 0.0], [-24.733, 0.0, 0.0], [0.0, 0.0, 28.422]], "elements": ["Sb", "Sb", "Sb", "Sb", "O", "O", "O", "O", "O", "O", "O", "O", "O", "O", "O", "O", "Sb", "Sb", "Sb", "Sb", "Sb", "Sb", "Sb", "Sb", "O", "O", "O", "O", "O", "O", "O", "O", "O", "O", "O", "O", "Sb", "Sb", "Sb", "Sb", "Sb", "Sb", "Sb", "Sb", "O", "O", "O", "O", "O", "O", "O", "O", "O", "O", "O", "O", "Sb", "Sb", "Sb", "Sb", "Sb", "Sb", "Sb", "Sb", "O", "O", "O", "O", "O", "O", "O", "O", "O", "O", "O", "O", "Sb", "Sb", "Sb", "Sb", "Pt", "Pt", "Pt", "Pt", "Pt", "Pt", "Pt", "Pt", "Pt", "Pt", "Pt", "Pt", "Pt", "Pt", "Pt", "Pt", "Pt", "Pt", "Pt", "Pt", "Pt", "Pt", "Pt", "Pt", "Pt", "Pt", "Pt", "Pt", "Pt", "Pt", "Pt", "Pt", "Pt", "Pt", "Pt", "Pt", "Pt", "Pt", "Pt", "Pt", "Pt", "Pt", "Pt", "Pt", "Pt", "Pt", "Pt", "Pt", "Pt", "Pt", "Pt", "Pt", "Pt", "Pt", "Pt", "Pt", "Pt", "Pt", "Pt", "Pt", "Pt", "Pt", "Pt", "Pt", "Pt", "Pt", "Pt", "Pt", "Pt", "Pt", "Pt", "Pt"], "positions_angstrom": [[-10.75, 0.976, 5.501], [-23.117, 0.976, 5.501], [-7.805, 3.672, 5.5], [-20.172, 3.672, 5.5], [-11.694, 4.693, 6.047], [-24.06, 4.693, 6.047], [-6.862, 1.998, 6.046], [-19.228, 1.998, 6.046], [-9.131, 0.167, 6.309], [-21.497, 0.167, 6.309], [-9.425, 2.862, 6.309], [-21.792, 2.862, 6.309], [-6.919, 4.584, 7.04], [-19.285, 4.584, 7.04], [-11.635, 1.888, 7.042], [-24.001, 1.888, 7.042], [-7.651, 0.999, 7.525], [-20.017, 0.999, 7.525], [-10.904, 3.694, 7.527], [-23.271, 3.694, 7.527], [-4.608, 4.412, 7.855], [-16.975, 4.412, 7.855], [-1.578, 1.716, 7.853], [-13.944, 1.716, 7.853], [-5.47, 0.794, 8.401], [-17.837, 0.794, 8.401], [-0.717, 3.489, 8.399], [-13.083, 3.489, 8.399], [-3.106, 5.287, 8.916], [-15.473, 5.287, 8.916], [-3.081, 2.593, 8.913], [-15.448, 2.593, 8.913], [-0.725, 0.786, 9.392], [-13.091, 0.786, 9.392], [-5.461, 3.481, 9.393], [-17.828, 3.481, 9.393], [-1.575, 4.426, 9.948], [-13.942, 4.426, 9.948], [-4.608, 1.731, 9.948], [-16.975, 1.731, 9.948], [-10.773, 1.006, 10.242], [-23.045, 0.881, 10.682], [-7.773, 3.7, 10.243], [-20.23, 3.579, 10.682], [-11.645, 4.672, 10.863], [-23.995, 4.529, 11.14], [-6.901, 1.976, 10.865], [-19.28, 1.836, 11.138], [-9.272, 0.144, 11.274], [-21.557, 0.012, 11.728], [-9.274, 2.838, 11.273], [-21.715, 2.706, 11.732], [-6.986, 4.671, 11.817], [-19.23, 4.452, 12.188], [-11.559, 1.976, 11.818], [-24.043, 1.754, 12.193], [-7.824, 1.073, 12.394], [-19.976, 0.863, 12.748], [-10.721, 3.769, 12.392], [-23.298, 3.556, 12.749], [-4.911, 4.428, 12.58], [-16.891, 4.212, 12.909], [-1.649, 1.518, 12.905], [-13.633, 1.742, 12.581], [-5.598, 0.818, 13.24], [-17.639, 0.634, 13.441], [-0.903, 3.327, 13.439], [-12.946, 3.522, 13.239], [-3.25, 5.177, 13.573], [-15.313, 5.175, 13.869], [-3.229, 2.478, 13.865], [-15.292, 2.486, 13.58], [-1.036, 0.577, 14.588], [-12.796, 0.782, 14.105], [-5.746, 3.469, 14.106], [-17.51, 3.273, 14.588], [-2.122, 4.164, 14.783], [-13.61, 4.547, 14.842], [-4.93, 1.844, 14.838], [-16.42, 1.469, 14.786], [-33.99, 6.424, 16.96], [-31.302, 6.445, 16.806], [-28.397, 6.336, 16.907], [-25.61, 6.509, 16.67], [-22.951, 6.322, 16.957], [-20.284, 6.334, 16.938], [-17.605, 6.448, 16.974], [-14.749, 6.365, 16.841], [-36.741, 6.451, 16.912], [-34.024, 9.119, 16.962], [-31.271, 9.156, 16.912], [-28.53, 9.065, 16.839], [-25.678, 9.143, 16.973], [-22.997, 9.027, 16.938], [-20.331, 9.018, 16.955], [-17.668, 9.203, 16.671], [-14.883, 9.026, 16.906], [-36.714, 9.13, 16.81], [-35.411, 7.75, 18.91], [-32.612, 7.749, 18.92], [-29.864, 7.734, 18.904], [-27.134, 7.708, 18.916], [-24.436, 7.667, 18.876], [-21.657, 7.689, 18.947], [-18.893, 7.698, 18.944], [-16.146, 7.723, 18.928], [-13.412, 7.731, 18.912], [-35.403, 5.052, 18.921], [-32.605, 5.058, 18.91], [-29.87, 5.04, 18.913], [-27.137, 5.031, 18.927], [-24.39, 5.002, 18.944], [-21.624, 4.994, 18.947], [-18.848, 4.973, 18.878], [-16.149, 5.01, 18.916], [-13.419, 5.036, 18.905], [-34.005, 6.356, 20.959], [-31.257, 6.356, 20.959], [-28.509, 6.356, 20.959], [-25.76, 6.356, 20.959], [-23.012, 6.356, 20.959], [-20.264, 6.356, 20.959], [-17.516, 6.356, 20.959], [-14.768, 6.356, 20.959], [-36.753, 6.356, 20.959], [-34.005, 9.051, 20.959], [-31.257, 9.051, 20.959], [-28.509, 9.051, 20.959], [-25.76, 9.051, 20.959], [-23.012, 9.051, 20.959], [-20.264, 9.051, 20.959], [-17.516, 9.051, 20.959], [-14.768, 9.051, 20.959], [-36.753, 9.051, 20.959], [-35.379, 7.704, 22.922], [-32.631, 7.704, 22.922], [-29.883, 7.704, 22.922], [-27.135, 7.704, 22.922], [-24.386, 7.704, 22.922], [-21.638, 7.704, 22.922], [-18.89, 7.704, 22.922], [-16.142, 7.704, 22.922], [-13.394, 7.704, 22.922], [-35.379, 5.009, 22.922], [-32.631, 5.009, 22.922], [-29.883, 5.009, 22.922], [-27.135, 5.009, 22.922], [-24.386, 5.009, 22.922], [-21.638, 5.009, 22.922], [-18.89, 5.009, 22.922], [-16.142, 5.009, 22.922], [-13.394, 5.009, 22.922]]}, "structure_relaxed_by_DFT": {"cell_angstrom": [[0.0, 5.39, 0.0], [-24.733, 0.0, 0.0], [0.0, 0.0, 28.422]], "elements": ["Sb", "Sb", "Sb", "Sb", "O", "O", "O", "O", "O", "O", "O", "O", "O", "O", "O", "O", "Sb", "Sb", "Sb", "Sb", "Sb", "Sb", "Sb", "Sb", "O", "O", "O", "O", "O", "O", "O", "O", "O", "O", "O", "O", "Sb", "Sb", "Sb", "Sb", "Sb", "Sb", "Sb", "Sb", "O", "O", "O", "O", "O", "O", "O", "O", "O", "O", "O", "O", "Sb", "Sb", "Sb", "Sb", "Sb", "Sb", "Sb", "Sb", "O", "O", "O", "O", "O", "O", "O", "O", "O", "O", "O", "O", "Sb", "Sb", "Sb", "Sb", "Pt", "Pt", "Pt", "Pt", "Pt", "Pt", "Pt", "Pt", "Pt", "Pt", "Pt", "Pt", "Pt", "Pt", "Pt", "Pt", "Pt", "Pt", "Pt", "Pt", "Pt", "Pt", "Pt", "Pt", "Pt", "Pt", "Pt", "Pt", "Pt", "Pt", "Pt", "Pt", "Pt", "Pt", "Pt", "Pt", "Pt", "Pt", "Pt", "Pt", "Pt", "Pt", "Pt", "Pt", "Pt", "Pt", "Pt", "Pt", "Pt", "Pt", "Pt", "Pt", "Pt", "Pt", "Pt", "Pt", "Pt", "Pt", "Pt", "Pt", "Pt", "Pt", "Pt", "Pt", "Pt", "Pt", "Pt", "Pt", "Pt", "Pt", "Pt", "Pt"], "positions_angstrom": [[-10.75, 0.976, 5.501], [-23.117, 0.976, 5.501], [-7.805, 3.672, 5.5], [-20.172, 3.672, 5.5], [-11.694, 4.693, 6.047], [-24.06, 4.693, 6.047], [-6.862, 1.998, 6.046], [-19.228, 1.998, 6.046], [-9.131, 0.167, 6.309], [-21.497, 0.167, 6.309], [-9.425, 2.862, 6.309], [-21.792, 2.862, 6.309], [-6.919, 4.584, 7.04], [-19.285, 4.584, 7.04], [-11.635, 1.888, 7.042], [-24.001, 1.888, 7.042], [-7.651, 0.999, 7.525], [-20.017, 0.999, 7.525], [-10.904, 3.694, 7.527], [-23.271, 3.694, 7.527], [-4.608, 4.412, 7.855], [-16.975, 4.412, 7.855], [-1.578, 1.716, 7.853], [-13.944, 1.716, 7.853], [-5.47, 0.794, 8.401], [-17.837, 0.794, 8.401], [-0.717, 3.489, 8.399], [-13.083, 3.489, 8.399], [-3.106, 5.287, 8.916], [-15.473, 5.287, 8.916], [-3.081, 2.593, 8.913], [-15.448, 2.593, 8.913], [-0.725, 0.786, 9.392], [-13.091, 0.786, 9.392], [-5.461, 3.481, 9.393], [-17.828, 3.481, 9.393], [-1.575, 4.426, 9.948], [-13.942, 4.426, 9.948], [-4.608, 1.731, 9.948], [-16.975, 1.731, 9.948], [-10.778, 1.026, 10.263], [-23.029, 0.904, 10.789], [-7.772, 3.72, 10.262], [-20.253, 3.6, 10.787], [-11.64, 4.698, 10.889], [-23.983, 4.569, 11.256], [-6.911, 2.002, 10.889], [-19.297, 1.877, 11.255], [-9.285, 0.184, 11.317], [-21.546, 0.044, 11.838], [-9.266, 2.879, 11.316], [-21.732, 2.74, 11.841], [-6.985, 4.716, 11.814], [-19.23, 4.488, 12.269], [-11.565, 2.022, 11.814], [-24.048, 1.79, 12.275], [-7.832, 1.111, 12.416], [-19.974, 0.9, 12.864], [-10.717, 3.807, 12.416], [-23.304, 3.593, 12.866], [-4.926, 4.468, 12.528], [-16.966, 4.24, 12.863], [-1.583, 1.545, 12.864], [-13.623, 1.773, 12.529], [-5.567, 0.863, 13.211], [-17.656, 0.669, 13.422], [-0.892, 3.362, 13.423], [-12.983, 3.558, 13.212], [-3.253, 5.187, 13.524], [-15.357, 5.192, 13.831], [-3.192, 2.496, 13.83], [-15.296, 2.493, 13.525], [-1.018, 0.564, 14.526], [-12.786, 0.791, 14.024], [-5.763, 3.487, 14.024], [-17.531, 3.26, 14.526], [-2.145, 4.178, 14.726], [-13.622, 4.59, 14.796], [-4.927, 1.895, 14.796], [-16.404, 1.484, 14.726], [-33.981, 6.396, 16.854], [-31.298, 6.406, 16.676], [-28.428, 6.324, 16.846], [-25.618, 6.439, 16.626], [-22.941, 6.332, 16.87], [-20.272, 6.339, 16.839], [-17.596, 6.378, 16.876], [-14.736, 6.359, 16.758], [-36.726, 6.418, 16.85], [-34.034, 9.09, 16.853], [-31.288, 9.116, 16.849], [-28.546, 9.053, 16.758], [-25.686, 9.072, 16.876], [-23.01, 9.036, 16.838], [-20.34, 9.023, 16.874], [-17.664, 9.135, 16.626], [-14.854, 9.019, 16.846], [-36.717, 9.098, 16.676], [-35.398, 7.741, 18.821], [-32.627, 7.726, 18.837], [-29.88, 7.716, 18.821], [-27.124, 7.69, 18.836], [-24.415, 7.676, 18.807], [-21.652, 7.694, 18.861], [-18.893, 7.705, 18.85], [-16.148, 7.708, 18.827], [-13.393, 7.718, 18.835], [-35.388, 5.031, 18.837], [-32.616, 5.047, 18.82], [-29.888, 5.024, 18.835], [-27.134, 5.013, 18.827], [-24.389, 5.011, 18.849], [-21.63, 4.999, 18.86], [-18.866, 4.981, 18.807], [-16.157, 4.995, 18.836], [-13.402, 5.021, 18.822], [-34.007, 6.353, 20.845], [-31.259, 6.353, 20.845], [-28.511, 6.353, 20.845], [-25.763, 6.353, 20.845], [-23.015, 6.353, 20.845], [-20.267, 6.353, 20.845], [-17.518, 6.353, 20.845], [-14.77, 6.353, 20.845], [-36.756, 6.353, 20.845], [-34.007, 9.048, 20.845], [-31.259, 9.048, 20.845], [-28.511, 9.048, 20.845], [-25.763, 9.048, 20.845], [-23.015, 9.048, 20.845], [-20.267, 9.048, 20.845], [-17.518, 9.048, 20.845], [-14.77, 9.048, 20.845], [-36.756, 9.048, 20.845], [-35.381, 7.7, 22.808], [-32.633, 7.7, 22.808], [-29.885, 7.7, 22.808], [-27.137, 7.7, 22.808], [-24.389, 7.7, 22.808], [-21.641, 7.7, 22.808], [-18.893, 7.7, 22.808], [-16.144, 7.7, 22.808], [-13.396, 7.7, 22.808], [-35.381, 5.006, 22.808], [-32.633, 5.006, 22.808], [-29.885, 5.006, 22.808], [-27.137, 5.006, 22.808], [-24.389, 5.006, 22.808], [-21.641, 5.006, 22.808], [-18.893, 5.006, 22.808], [-16.144, 5.006, 22.808], [-13.396, 5.006, 22.808]]}, "notes_on_the_results": {"warnings": ["The ceramic itself would cleave for less than the work of adhesion, at 0.54 J/m²."]}, "run_times": ["search of a film's placings with PET-MAD (152 atoms): 149 s on 16 vCPUs (AMD EPYC).", "r²SCAN+rVV10 relaxation of a slab, 5 runs (72 to 152 atoms): 56 to 450 s each on 16 vCPUs (AMD EPYC).", "r²SCAN+rVV10 levels of a slab (152 atoms): 140 s on 16 vCPUs (AMD EPYC)."]}